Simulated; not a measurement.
{"formula": "Ag2MgTiS4", "space_group": "I-4", "property": "effective masses", "method": {"name": "r²SCAN without spin–orbit coupling or phonons, as the bare bands' conductivity masses, averaged over each edge's carriers at 300 K", "program": "The DFT code and BoltzTraP2 26.3.1", "known_error": "In our tests against HSE06 with spin–orbit coupling, r²SCAN's mean masses were 8% off for the electrons of 12 semiconductors and 13% off for the holes of nine, which were mostly too light."}, "notes": ["A carrier's mass is the harmonic mean over directions.", "The distance to the next band is the least at one k-point, among the states within 0.1 eV of the edge.", "Coordinates of k are in the reciprocal axes of the conventional cell.", "The remaining notes are on the crystal's structure and ground state.", "r²SCAN puts Cu's and Ag's filled d levels too high, so such a compound's gap is typically 0.6 to 1.1 eV too narrow, and can close."], "structure": {"cell": {"a": 5.747, "c": 10.998}, "sites": [["Ag", "2a", 0, 0, 0], ["Ag", "2c", 0, 0.5, 0.25], ["Mg", "2b", 0, 0, 0.5], ["Ti", "2d", 0, 0.5, 0.75], ["S", "8g", 0.2212, 0.2632, 0.6307]], "relaxed_in": "r²SCAN", "starting_structure": "a calculated one from the Alexandria database"}, "values": {"electron_mass_mₑ": 1.6, "electron_masses_by_direction_mₑ": {"in the ab plane": 1.4, "along c": 2.1}, "electron_density_of_states_mass_mₑ": 1.9, "effective_density_of_conduction_states_at_300_K_per_cm3": 6.3e+19, "conduction_bottom_at": "zone-boundary point k = (0, 0, 1)", "distance_to_the_next_conduction_band_eV": 0.07, "hole_mass_mₑ": 1.3, "hole_masses_by_direction_mₑ": {"in the ab plane": 1.2, "along c": 1.8}, "hole_density_of_states_mass_mₑ": 3.1, "effective_density_of_valence_states_at_300_K_per_cm3": 1.4e+20, "valence_top_at": "near k = (0.46, 0.04, 0)", "distance_to_the_next_valence_band_eV": 0.46}, "ground_state": {"method": "r²SCAN", "program": "dft", "energy_above_hull_meV_per_atom": 27, "magnetic_order": "none"}, "run_times": {"this_property": ["r²SCAN single point with band energies, 2 runs (8 atoms, 4×4×4 k-mesh): 8 s (bands at 1 k-point) and 11 s (bands at 48 k-points) on 4 vCPUs (AMD EPYC).", "r²SCAN single point with band energies, 4 runs (8 atoms, 4×4×4 k-mesh): from 10 s (bands at 245 k-points) to 16 s (bands at 282 k-points) on 16 vCPUs (AMD EPYC), summing to 53 s.", "BoltzTraP2, band interpolation and Boltzmann transport (8 atoms, 4 bands, 535 irreducible k-points): 5 s on 4 vCPUs (Intel Xeon).", "Together these used 16 vCPU-minutes."]}}